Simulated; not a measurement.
{"material": "Pm-3n Nb₃Sn(100) on Pm-3m ZrRu(100)", "family": "joints between two conductors", "design": {"substrate": "ZrRu", "film": "Nb3Sn", "fit": 1}, "method": "One abrupt interface between two stoichiometric slabs in vacuum, at 0 K, with the film strained to the substrate. Indices are on the axes of each space group's standard setting. Each crystal was relaxed beforehand in r²SCAN+rVV10 in VASP. The learned potential PET-MAD ranked its faces and endings, and with D3 chose the arrangement, and but for magnetic metals and some other magnets set the film's thinning and inner displacements and each slab's far face, which DFT holds as they are. r²SCAN+rVV10 in our DFT code (PAW, 480 eV, dipole correction) relaxed up to 6 Å on each side of the interface, and the same atoms of each slab alone, for up to three pairs of endings. The values are those of the pair with the highest work of separation less the cost of its two cuts, which is the potential's less what the bare slabs gain in DFT.", "check_against_measurements": {"summary": "The works were compared with published values for 30 pairs. The 6 pairs of solid elements, whose values rest on estimated surface energies, were 0.27 J/m² off (root mean square), but the 24 of a metal on a carbide, nitride or boride, mostly measured as liquid drops and then raised by 28% (the median by which the solid metals' calculated surface energies exceed their liquids' measured surface tensions), were 1.3 J/m² too high on average, and their differences hardly beat predicting none (1.15 against 1.26 J/m²). The work functions of 41 faces, nearly all of elements, were 0.31 eV off, and 0.11 eV too low on average. Works between other compounds, and the distance, are unchecked. About a fifth of the library was added after this comparison: most of its magnets, ordered alloys and semimetals, every crystal of over 24 atoms, and those with Pr, Nd or a noble gas.", "properties": {"work of separation": {"bar": "missed, with an error in a change of 1.18 J/m², against a bar of 0.45 and 1.44 for predicting no change", "least_change_taken_as_resolved": "1.45 J/m²"}, "contact potential": {"bar": "missed, with an error in a change of 0.41 eV, against a bar of 0.30 and 0.82 for predicting no change", "least_change_taken_as_resolved": "0.45 eV"}}}, "warnings": ["Nothing tests how far the two crystals would react in time, or whether this interface could be grown. Other faces, endings or oxygen contents can give very different values."], "caution": "Some of these results are doubtful; see the notes after them.", "substrate": {"formula": "ZrRu", "space_group": "Pm-3m", "lattice_lengths_A": [3.254, 3.254, 3.254], "face": "(100)", "cells_in_the_ending": 1, "outer_planes_before_relaxing": "Ru, Zr at 1.6 Å", "on_the_relaxed_bare_face": "each element's outermost atom lies at a depth of 0.0 Å for Ru and 1.3 Å for Zr", "bare_work_function_eV": 4.02}, "film": {"formula": "Nb3Sn", "space_group": "Pm-3n", "lattice_lengths_A": [5.291, 5.291, 5.291], "face": "(100)", "cells_in_the_ending": 1, "outer_planes_before_relaxing": "Nb, Nb₂Sn at 1.3 Å, Nb at 2.6 Å", "on_the_relaxed_bare_face": "each element's outermost atom lies at a depth of 0.0 Å for Nb and 1.1 Å for Sn", "note": "The lattice lengths are the unstrained crystal's, and the bare levels the strained film's.", "bare_work_function_eV": 3.68}, "fit": "2 cells of Nb₃Sn(100) on 5 of ZrRu(100), with [01-1] along [012], in 52.9 Å² and 80 atoms; the film is strained by −2.8% and −2.8% in the plane and +2.3% along its normal", "values": {"work_of_separation_J_per_m2": 4.43, "shortest_distance_across_A": 2.38, "contact_potential_eV": -0.34}, "standard_errors": {}, "definitions": {"work_of_separation_J_per_m2": "The energy to part the interface into two relaxed slabs, with the film still strained.", "shortest_distance_across_A": "The shortest distance between an atom of the substrate and one of the film.", "contact_potential_eV": "The film's work function less the substrate's, on the bare faces that join."}, "search": ["the learned potential PET-MAD, with D3's dispersion, relaxed 32 placings of 4 pairs of endings, and has a work of separation of 5.03 J/m² for this one", "ZrRu ends, before relaxing and in one cell of its face, in Ru, Zr at 1.6 Å", "Nb₃Sn ends, before relaxing and in one cell of its face, in Nb, Nb₂Sn at 1.3 Å, Nb at 2.6 Å"], "other_endings": ["in the same DFT with Nb₃Sn ending in Nb₂Sn, Nb at 1.3 Å, Nb₂Sn at 2.6 Å, which ranks 0.58 J/m² behind: contact potential +0.12 eV and work of separation 3.90 J/m², with a bare work function of 4.14 eV for Nb₃Sn and Nb–Ru nearest across (its joined cell's furthest atom, of Ru, moved 0.28 Å)", "in the same DFT with ZrRu ending in Zr, Ru at 1.6 Å, which ranks 0.92 J/m² behind: contact potential −0.55 eV and work of separation 3.53 J/m², with a bare work function of 4.22 eV for ZrRu and Nb–Zr nearest across (its joined cell's furthest atom, of Nb, moved 0.94 Å)"], "bonding": "shortest distance across 2.38 Å (Nb–Ru, the film's atom first); contacts within 1.17 times their covalent radii and 0.7 Å of both atoms' shortest: Nb–Ru 30.2 per nm² at 2.38–2.99 Å, Sn–Ru 7.6 per nm² at 2.75–2.94 Å, Nb–Zr 3.8 per nm² at 2.84–2.90 Å", "structure": {"cell_A": [[3.254, 6.508, 0.0], [-6.508, 3.254, 0.0], [0.0, 0.0, 38.4]], "symbols": "Zr Ru Zr Ru Zr Ru Zr Ru Zr Ru Zr Ru Zr Ru Zr Ru Zr Ru Zr Ru Zr Ru Zr Ru Zr Ru Zr Ru Zr Ru Zr Ru Zr Ru Zr Ru Zr Ru Zr Ru Nb Nb Sn Nb Nb Nb Sn Nb Nb Nb Sn Nb Nb Nb Sn Nb Nb Nb Sn Nb Nb Nb Sn Nb Nb Nb Sn Nb Nb Nb Sn Nb Nb Nb Sn Nb Nb Nb Sn Nb", "substrate_atoms": 40, "positions_from_the_learned_potential_A": [[-3.25, 3.26, 6.89], [-1.63, 4.88, 8.44], [-3.25, 3.26, 10.13], [-1.63, 4.88, 11.75], [-3.25, 3.25, 13.5], [-1.66, 4.89, 15.02], [-3.24, 3.28, 17.03], [-2.3, 5.38, 18.42], [-3.25, 6.51, 6.89], [-1.63, 8.13, 8.44], [-3.25, 6.51, 10.13], [-1.63, 8.14, 11.75], [-3.25, 6.5, 13.37], [-1.59, 8.13, 15.03], [-3.35, 6.6, 16.55], [-1.14, 7.76, 18.3], [-0.0, 0.0, 6.89], [-4.88, 4.88, 8.44], [-6.5, 3.26, 10.13], [-4.88, 4.88, 11.75], [-6.49, 3.25, 13.37], [-4.89, 4.9, 15.01], [-6.41, 3.28, 16.55], [-5.12, 5.2, 18.33], [-0.0, 3.26, 6.89], [1.63, 4.88, 8.44], [0.0, 3.26, 10.13], [1.63, 4.88, 11.75], [-0.01, 3.26, 13.36], [1.63, 4.88, 14.95], [-0.09, 3.24, 16.54], [1.69, 4.89, 18.17], [-0.0, 6.51, 6.89], [-1.63, 1.63, 8.44], [0.0, 6.51, 10.13], [-1.63, 1.63, 11.75], [0.0, 6.52, 13.4], [-1.63, 1.61, 15.02], [0.1, 6.39, 16.67], [-1.46, 1.4, 18.32], [-2.92, 2.19, 31.24], [1.2, 6.11, 31.23], [-0.04, 1.71, 31.51], [-0.85, 4.15, 30.15], [-1.24, 1.31, 28.76], [-5.34, 5.36, 28.77], [-3.29, 3.33, 28.64], [-0.85, 4.15, 27.39], [-2.89, 2.14, 26.04], [1.19, 6.17, 26.04], [-0.04, 1.71, 26.04], [-0.85, 4.15, 24.69], [-1.25, 1.3, 23.38], [-5.33, 5.37, 23.38], [-3.29, 3.33, 23.32], [-0.83, 4.14, 21.96], [-2.91, 2.15, 20.52], [1.15, 6.16, 20.58], [-0.04, 1.72, 20.8], [-0.67, 3.93, 19.23], [-4.55, 7.08, 31.24], [-3.68, 4.48, 31.23], [-1.67, 6.59, 31.51], [-2.48, 9.03, 30.15], [-2.87, 6.19, 28.76], [-0.46, 6.99, 28.77], [1.59, 4.96, 28.64], [-2.48, 9.03, 27.39], [-4.52, 7.02, 26.04], [-3.69, 4.54, 26.04], [-1.67, 6.59, 26.04], [-2.48, 9.03, 24.7], [-2.86, 6.19, 23.36], [-0.47, 6.99, 23.36], [1.59, 4.96, 23.32], [-2.51, 9.04, 21.99], [-4.47, 7.01, 20.6], [-3.68, 4.52, 20.58], [-1.66, 6.61, 20.76], [-2.61, 9.26, 19.28]], "relaxed_positions_A": [[-3.25, 3.26, 6.89], [-1.63, 4.88, 8.44], [-3.25, 3.26, 10.13], [-1.63, 4.88, 11.75], [-3.25, 3.23, 13.47], [-1.63, 4.86, 14.97], [-3.22, 3.26, 17.03], [-2.65, 5.43, 18.65], [-3.25, 6.51, 6.89], [-1.63, 8.13, 8.44], [-3.25, 6.51, 10.13], [-1.63, 8.14, 11.75], [-3.25, 6.49, 13.34], [-1.58, 8.12, 15.01], [-3.28, 6.5, 16.49], [-1.28, 7.67, 18.3], [-0.0, 0.0, 6.89], [-4.88, 4.88, 8.44], [-6.5, 3.26, 10.13], [-4.88, 4.88, 11.75], [-6.49, 3.24, 13.37], [-4.89, 4.86, 14.97], [-6.42, 3.24, 16.58], [-5.24, 5.24, 18.47], [-0.0, 3.26, 6.89], [1.63, 4.88, 8.44], [0.0, 3.26, 10.13], [1.63, 4.88, 11.75], [-0.01, 3.24, 13.36], [1.64, 4.87, 14.93], [-0.03, 3.21, 16.55], [1.73, 4.85, 18.12], [-0.0, 6.51, 6.89], [-1.63, 1.63, 8.44], [0.0, 6.51, 10.13], [-1.63, 1.63, 11.75], [0.01, 6.5, 13.39], [-1.63, 1.6, 15.01], [0.09, 6.41, 16.66], [-1.52, 1.4, 18.32], [-2.96, 2.28, 31.35], [1.16, 6.19, 31.35], [-0.08, 1.79, 31.63], [-0.89, 4.23, 30.27], [-1.28, 1.39, 28.88], [-5.38, 5.45, 28.89], [-3.33, 3.42, 28.76], [-0.89, 4.23, 27.51], [-2.93, 2.22, 26.15], [1.15, 6.25, 26.15], [-0.08, 1.79, 26.15], [-0.88, 4.24, 24.79], [-1.28, 1.37, 23.49], [-5.39, 5.44, 23.49], [-3.32, 3.39, 23.46], [-0.88, 4.24, 22.01], [-2.95, 2.31, 20.46], [1.13, 6.25, 20.64], [-0.13, 1.82, 20.87], [-0.68, 4.1, 19.23], [-4.58, 7.16, 31.35], [-3.72, 4.56, 31.35], [-1.71, 6.67, 31.63], [-2.52, 9.12, 30.27], [-2.91, 6.27, 28.88], [-0.5, 7.07, 28.89], [1.55, 5.04, 28.76], [-2.52, 9.11, 27.51], [-4.56, 7.1, 26.15], [-3.73, 4.62, 26.15], [-1.7, 6.67, 26.15], [-2.52, 9.11, 24.79], [-2.89, 6.27, 23.48], [-0.51, 7.06, 23.49], [1.55, 5.04, 23.42], [-2.54, 9.14, 22.04], [-4.51, 7.08, 20.7], [-3.76, 4.64, 20.9], [-1.66, 6.72, 20.87], [-2.64, 9.33, 19.34]], "largest_force_eV_per_A": 0.061}, "notes_on_the_results": {"warnings": ["The joined cell has rearranged, moving an atom of Ru in ZrRu by 1.2 Å, and another search could end elsewhere."]}, "run_times": ["structure search with the learned potential PET-MAD and D3 (80 atoms): 169 s on 16 vCPUs (AMD EPYC).", "r²SCAN+rVV10 relaxation of a slab in our DFT code, 6 runs (40 to 80 atoms): 38 to 227 s each on 16 vCPUs (AMD EPYC).", "r²SCAN+rVV10 single point of a slab in our DFT code, 6 runs (40 to 80 atoms): 46 to 308 s each on 16 vCPUs (AMD EPYC, Intel Xeon).", "r²SCAN+rVV10 relaxation of a slab in our DFT code (80 atoms): 439 s on 16 vCPUs (AMD EPYC).", "r²SCAN+rVV10 single point of a slab in our DFT code (80 atoms): 933 s on 16 vCPUs (AMD EPYC)."]}